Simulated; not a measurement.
{"formula": "C6H13N3O2S", "space_group": "P-1", "property": "electric field gradients and quadrupole couplings", "method": {"name": "r²SCAN+rVV10", "program": "dft", "known_error": "In our tests on 74 crystals, 83 quadrupole couplings of various elements lay typically 10% from the measured ones, and within 25% four times in five, though small ones can be far off."}, "notes": ["The gradients are for atoms at rest. Vzz is the tensor's principal value of largest size. A coupling is the size of eQVzz/h, for the isotope's tabulated quadrupole moment Q (Stone, IAEA, INDC(NDS)-0833, 2021). A site's number counts its element's sites in the structure's order.", "Our tests had no ²H, and no ¹⁴N in a molecule. Where water or a CH₃, NH₃ or NH₄ group turns, a measured coupling is an average, and can be far smaller.", "The remaining notes are on the crystal's structure and ground state.", "In a crystal of molecules, the gap in r²SCAN+rVV10 was typically 35 to 45% narrower than by G₀W₀ in our tests."], "caution": "Some of these results are doubtful; see the notes after them.", "structure": {"cell": {"a": 5.836, "b": 7.071, "c": 11.113, "alpha": 75.51, "beta": 84.07, "gamma": 80.17}, "sites": [["C", "2i", 0.0064, 0.2469, 0.3586], ["C", "2i", 0.2684, 0.349, 0.0101], ["C", "2i", 0.2773, 0.7771, 0.2267], ["C", "2i", 0.3017, 0.3158, 0.5083], ["C", "2i", 0.3279, 0.8258, 0.0248], ["C", "2i", 0.4803, 0.3285, 0.802], ["H", "2i", -0.0062, 0.5982, 0.6899], ["H", "2i", 0.0281, 0.8406, 0.7036], ["H", "2i", 0.1205, 0.7676, 0.5616], ["H", "2i", 0.1187, 0.982, 0.8902], ["H", "2i", 0.1308, 0.2633, 0.007], ["H", "2i", 0.1643, 0.29, 0.5825], ["H", "2i", 0.2063, 0.5055, 0.9729], ["H", "2i", 0.2728, 0.4676, 0.4521], ["H", "2i", 0.309, 0.3271, 0.1067], ["H", "2i", 0.345, 0.2644, 0.7714], ["H", "2i", 0.3908, 0.8675, 0.8342], ["H", "2i", 0.4731, 0.279, 0.5464], ["H", "2i", 0.4632, 0.487, 0.7578], ["O", "2i", 0.1899, 0.7785, 0.3324], ["O", "2i", 0.4607, 0.1999, 0.3025], ["N", "2i", 0.1744, 0.8653, 0.1187], ["N", "2i", 0.2783, 0.8942, 0.9068], ["N", "2i", 0.4735, 0.2903, 0.9361], ["S", "2i", 0.2906, 0.1473, 0.4137]], "relaxed_in": "r²SCAN+rVV10", "starting_structure": "a measured one from the Crystallography Open Database"}, "values": {"sites": {"C1": {"Vzz_1e21_V_per_m2": 2.08, "asymmetry": 0.13}, "C2": {"Vzz_1e21_V_per_m2": 3.32, "asymmetry": 0.1}, "C3": {"Vzz_1e21_V_per_m2": 3.62, "asymmetry": 0.16}, "C4": {"Vzz_1e21_V_per_m2": 2.21, "asymmetry": 0.07}, "C5": {"Vzz_1e21_V_per_m2": 2.57, "asymmetry": 0.5}, "C6": {"Vzz_1e21_V_per_m2": 2.88, "asymmetry": 0.18}, "H1": {"Vzz_1e21_V_per_m2": 2.78, "asymmetry": 0.03, "isotope": "2H", "quadrupole_coupling_size_MHz": 0.192, "highest_NQR_line_MHz": 0.145}, "H2": {"Vzz_1e21_V_per_m2": 2.81, "asymmetry": 0.02, "isotope": "2H", "quadrupole_coupling_size_MHz": 0.194, "highest_NQR_line_MHz": 0.147}, "H3": {"Vzz_1e21_V_per_m2": 2.72, "asymmetry": 0.03, "isotope": "2H", "quadrupole_coupling_size_MHz": 0.188, "highest_NQR_line_MHz": 0.143}, "H4": {"Vzz_1e21_V_per_m2": 2.59, "asymmetry": 0.21, "isotope": "2H", "quadrupole_coupling_size_MHz": 0.179, "highest_NQR_line_MHz": 0.144}, "H5": {"Vzz_1e21_V_per_m2": 2.69, "asymmetry": 0.08, "isotope": "2H", "quadrupole_coupling_size_MHz": 0.186, "highest_NQR_line_MHz": 0.143}, "H6": {"Vzz_1e21_V_per_m2": 2.63, "asymmetry": 0.04, "isotope": "2H", "quadrupole_coupling_size_MHz": 0.182, "highest_NQR_line_MHz": 0.138}, "H7": {"Vzz_1e21_V_per_m2": 2.73, "asymmetry": 0.07, "isotope": "2H", "quadrupole_coupling_size_MHz": 0.189, "highest_NQR_line_MHz": 0.145}, "H8": {"Vzz_1e21_V_per_m2": 2.62, "asymmetry": 0.03, "isotope": "2H", "quadrupole_coupling_size_MHz": 0.181, "highest_NQR_line_MHz": 0.137}, "H9": {"Vzz_1e21_V_per_m2": 2.64, "asymmetry": 0.1, "isotope": "2H", "quadrupole_coupling_size_MHz": 0.183, "highest_NQR_line_MHz": 0.142}, "H10": {"Vzz_1e21_V_per_m2": 2.69, "asymmetry": 0.06, "isotope": "2H", "quadrupole_coupling_size_MHz": 0.186, "highest_NQR_line_MHz": 0.142}, "H11": {"Vzz_1e21_V_per_m2": 3.05, "asymmetry": 0.18, "isotope": "2H", "quadrupole_coupling_size_MHz": 0.211, "highest_NQR_line_MHz": 0.167}, "H12": {"Vzz_1e21_V_per_m2": 2.66, "asymmetry": 0.03, "isotope": "2H", "quadrupole_coupling_size_MHz": 0.184, "highest_NQR_line_MHz": 0.14}, "H13": {"Vzz_1e21_V_per_m2": 2.49, "asymmetry": 0.07, "isotope": "2H", "quadrupole_coupling_size_MHz": 0.172, "highest_NQR_line_MHz": 0.132}, "O1": {"Vzz_1e21_V_per_m2": -14.2, "asymmetry": 0.27, "isotope": "17O", "quadrupole_coupling_size_MHz": 8.77, "highest_NQR_line_MHz": 2.59}, "O2": {"Vzz_1e21_V_per_m2": 16.6, "asymmetry": 0.2, "isotope": "17O", "quadrupole_coupling_size_MHz": 10.3, "highest_NQR_line_MHz": 3.07}, "N1": {"Vzz_1e21_V_per_m2": 5.47, "asymmetry": 0.8, "Vzz_axis": "at 31° to its shortest bond (to C)", "isotope": "14N", "quadrupole_coupling_size_MHz": 2.7, "highest_NQR_line_MHz": 2.57}, "N2": {"Vzz_1e21_V_per_m2": -6.38, "asymmetry": 0.55, "Vzz_axis": "at 90° to the line to its nearest atom, an H", "isotope": "14N", "quadrupole_coupling_size_MHz": 3.15, "highest_NQR_line_MHz": 2.8}, "N3": {"Vzz_1e21_V_per_m2": -10.1, "asymmetry": 0.03, "Vzz_axis": "at 88° to its shortest bond (to C)", "isotope": "14N", "quadrupole_coupling_size_MHz": 4.99, "highest_NQR_line_MHz": 3.78}, "S": {"Vzz_1e21_V_per_m2": -20.1, "asymmetry": 0.34, "isotope": "33S", "quadrupole_coupling_size_MHz": 33.8, "highest_NQR_line_MHz": 17.2}}}, "ground_state": {"method": "r²SCAN+rVV10", "program": "dft", "energy_above_hull_meV_per_atom": 168, "magnetic_order": "none"}, "notes_on_the_results": {"notes": ["By Löwdin's projections, N1's p orbital along the axis of Vzz holds 1.11 electrons, and the two across it 1.46 each on average; N2's p orbital along the axis of Vzz holds 1.64 electrons, and the two across it 1.30 each on average; N3's p orbital along the axis of Vzz holds 1.61 electrons, and the two across it 1.17 each on average. These counts move charge from anions to cations, so they compare only between sites with like neighbours, and to about 0.03 electron. In our tests such counts followed large changes of a gradient, but not always those of about 10%.", "Where the asymmetry is near 1, Vzz's sign and axis say little.", "The remaining notes are on the crystal's structure and ground state.", "Its volume ends 6% smaller than in the measured structure from which it began. The calculation leaves out thermal and zero-point expansion."]}, "run_times": {"this_property": ["r²SCAN+rVV10 single point with electric field gradients (50 atoms, 108 k-points): 20 s on 16 vCPUs (AMD EPYC).", "r²SCAN+rVV10 single point (50 atoms, 108 k-points): 30 s on 16 vCPUs (AMD EPYC).", "Together these used 13 vCPU-minutes."]}}